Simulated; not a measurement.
{"formula": "AmZrO3", "space_group": "Pnma", "property": "band gap", "method": {"name": "HSE06, without phonons or spin–orbit coupling", "program": "our DFT code", "known_error": "We have no test on such magnets, and in our tests on four magnetic dioxides of actinides HSE06 missed the measured gap by 0.3 eV on average."}, "notes": ["With americium this gap may depend on the code: in our one test, of its diiodide, VASP's was 0.4 eV narrower than our DFT code's.", "Spin–orbit coupling, which is left out, splits the 5f bands of americium, and may change this gap markedly.", "HSE06 with spin–orbit coupling isn't set up here for magnets.", "Coordinates of k are in the reciprocal axes of the conventional cell.", "The remaining notes are on the crystal's structure and ground state.", "Nearly all the compounds of Am from which the hull is built are copies of like elements' compounds, so a missing competing phase is likelier than usual.", "A partly filled 5f shell has several states in r²SCAN, and a calculation can end in one that is up to 0.1 eV per atom above the lowest, with another gap and another ranking of the magnetic orders. In our tests against measurement, r²SCAN bound trivalent americium too weakly, by about 0.8 eV for each Am atom, and tetravalent by 0.4. So it can make americium divalent where it really isn't.", "The ground state's moments on americium are the spins alone, without the orbital moments that spin–orbit coupling brings. In trivalent americium, the usual kind, the orbital moment cancels the spin, so americium may really have no moment.", "r²SCAN puts the filled 5f levels of americium too high and the empty ones too low, so the real gap may be much wider than r²SCAN's, as it was by 1.5 to 2 eV in our tests of three dioxides.", "The ground state's two gaps alone don't show whether spin–orbit coupling has inverted the bands.", "r²SCAN can choose the wrong magnetic order, or give one to a crystal that really has none."], "structure": {"cell": {"a": 5.858, "b": 8.18, "c": 5.76}, "sites": [["Am", "4c", 0.0454, 0.25, 0.4855], ["Zr", "4a", 0, 0, 0], ["O", "4c", 0.4768, 0.25, 0.592], ["O", "8d", 0.2131, 0.5497, 0.712]], "relaxed_in": "r²SCAN", "starting_structure": "a guess, made by putting other elements into another crystal's structure, with its cell estimated from like compounds, by learned potentials and a fit to DFT's volumes"}, "values": {"band_gap_eV": 1.46, "gap_type": "indirect", "valence_top_at": "zone-boundary point k = (0.5, 0.5, 0)", "conduction_bottom_at": "Γ", "least_direct_gap_eV": 1.53, "least_direct_gap_at": "Γ", "band_gap_with_spin_orbit_eV": null}, "ground_state": {"method": "r²SCAN", "program": "our DFT code", "energy_above_hull_meV_per_atom": 0, "band_gap_eV": 0.54, "band_gap_with_spin_orbit_eV": 0.17, "magnetic_order": "antiferromagnetic"}, "run_times": {"this_property": ["Our DFT code, HSE06 single point with band energies (20 atoms, 24 k-points, bands at 5 k-points, spin-polarised): 4.3 min on 16 vCPUs (AMD EPYC).", "Our DFT code, PBEsol+U single point (20 atoms, 8 k-points, spin-polarised): 21 s on 4 vCPUs (Intel Xeon).", "Our DFT code, HSE06 single point (20 atoms, 24 k-points, spin-polarised): 3.1 min on 16 vCPUs (AMD EPYC).", "Together these used 2.0 vCPU-hours."]}}